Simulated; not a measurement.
{"step": "Co(CO)3(NO)* → Co(CO)3* + NO*", "covered_by": "N(CH3)2*, 3 in the cell, or 2.7 a nm²", "face": "CoSi₂(111)", "about": "Part of a network of reactions for the thermal atomic layer deposition of CoSi2 on itself. The slab was cut from the crystal at rev-vdW-DF2's lattice (a = 5.349 Å), and is 10.7 Å thick, with its lowest 50% of atoms held and Si outermost. In rev-vdW-DF2 it had the lowest surface energy of 18 endings of 9 low-index faces that aren't polar, each in its smallest cell, at chemical potentials midway between those of the film's equilibria with its two neighbouring solids. In rev-vdW-DF2's tests of this slab with Cl, CO and an adatom, a finer k-mesh than the energies' moved an energy of adsorption by up to 0.02 eV (1.6%), a wider cell (where the site was the same) by 0.01 eV (1.2%), and more held layers by 0.09 eV (7.5%), where the percentages are of those energies' mean size.", "method": "Plane-wave PAW DFT in our DFT code. rev-vdW-DF2 made the structures and vibrations, from starts that learned potentials proposed, and r²SCAN+rVV10, optB88-vdW and RPBE are single points on those structures. optB88-vdW is close kin to rev-vdW-DF2, so their agreement shows little. RPBE has no dispersion, so it binds large fragments too weakly, to the slab and to each other. A star marks what is adsorbed. Energies are electronic, with no zero-point energy unless they say so. PET-MAD ran with D3 dispersion. The slab is Co36Si72, with its lowest 54 atoms held, in a cell of 1.12 nm² by 30 Å, with a dipole correction. Its k-mesh is 2×2 shifted for structures and 3×3 shifted for energies, which are extrapolated from a Gaussian smearing of 0.2 eV. Each energy had a search for lower electronic states. rev-vdW-DF2's also tested for a magnet, and the other methods have spin only where it found one. In a bond or a structure the slab's atoms are marked (s) and the layer's (l), and z is from the slab's highest atom under the layer alone. Atoms count as bonded within 1.22 times the sum of their covalent radii plus 0.1 Å, and hollows of different stacking aren't told apart. Wavenumbers are with the slab held still, so by the reduced mass the stretch of a bond to one of its atoms is too low, by up to about half where that atom is much the lighter. The layer is held still too, so the stretch of a heavy atom's bond to one of its light atoms can be several times too low. The layer's copies are spectators, and whatever the equation names is added to them. Every structure has that same count, which stay whole on the slab but are arranged anew, and its energy is taken against the layer alone, as its own search arranged it, which needn't be the lowest way. What is added can squeeze the spectators into the rest of a small cell, which can cost more than on a wide face at this coverage. Only a metal atom that is added, bare or in a complex, may bond to spectators, and not if one of its ligands is their like. Any other bond to one counts as another species, and so as another step. Whether such a layer would form, or last at a process's temperature, isn't tested here. Each reactant and product is at its lowest found, in a cell of its own with the whole layer. But Co(CO)3(NO)* was sought by landing the free molecule, so a lower form may lie behind a barrier. A path may pass through such a form, and the values still count from the given one.", "the_layer_alone_in_rev-vdW-DF2": {"copies_by_their_bonds": {"N to 1 Co and 1 Si": 3}}, "search": "The learned potential PET-MAD began 18 scans and 40 guesses with the bonds half made, tried tops in 48 further arrangements of the spectators, and refined the lowest. DFT tried 1 of its lowest paths, and a lower one may exist. Moves between sites, of the spectators too, are taken to be faster than the step.", "known_errors": ["Against 15 barriers of small molecules on Ru, Rh, Ir and NiAl, derived from measurements (three are those of functionals that match molecular beams, one of them RPBE), the mean absolute error was 0.41 eV (46% of the mean size) in rev-vdW-DF2, 0.50 (55%) in r²SCAN+rVV10, 0.35 (39%) in optB88-vdW and 0.16 (18%) in RPBE. On average rev-vdW-DF2 put the 7 from the gas 0.56 eV (77%) too low, the 5 splittings on the surface 0.29 eV (31%) too low and the 3 recombinations 0.28 eV (22%) too high. In rev-vdW-DF2, 29 differences between them of over 0.2 eV (0.87 on average) were 58% off, and 86% had the right sign. So rev-vdW-DF2 missed our pass mark (0.2 eV and 25%, with differences under 50% off and 85% right in sign). RPBE met it. Trends between faces are barely tested. No measured case had a halogen, a precursor or a large ligand, or was on Mo or a silicide.", "In all 26 whole reactions that were checked against tabulated enthalpies (of metal halides, carbonyls and RuO₄), all four methods put the way from the gaseous precursor to the film too far uphill, by a mean 1.6 to 1.9 eV a molecule (47% to 57% of the mean size). Their spread doesn't show this error, and how it's shared among the steps is unknown.", "That check is of clean faces. Among spectators only two values were checked, water's binding among O on Ru and CO's barrier to burning among O on Rh (with 0.44 of a layer, against the measured 0.5), and the mean absolute error was 0.18 eV (20% of the mean size) in rev-vdW-DF2, 0.33 (37%) in r²SCAN+rVV10, 0.18 (21%) in optB88-vdW and 0.27 (30%) in RPBE. These are too few for a pass.", "A lower arrangement may exist. A fragment that is no step's reactant has seldom had such a start.", "Of 161 random states and tops on covered faces, a search twice as long from another seed found one lower by over 0.1 eV for 29 (18%), by 1.12 eV at most, and only a higher one for 25. It found one for 1 of the 2 that had none.", "In 14 random cases with no spin in the narrower cells, VASP's r²SCAN+rVV10 gave the saddles' heights over their two ends within 0.008 eV of this program's on average (1.0% of their mean size), and 0.04 eV at worst."], "outcome": "The top is a saddle that was converged on DFT's forces, with a negative curvature along its mode. DFT relaxations from its two sides gave the structures before and after it. Those could stop at 0.05 eV/Å, so either may be a shelf and no true minimum. It's the highest point of a path of several stages, not all of which DFT followed. The reactants are still whole on both sides of this saddle, so it only changes how they're bound. A further search went on from there towards the products, and its top lies 0.59 eV lower in rev-vdW-DF2.", "top_above_the_reactants_eV": {"covered": {"rev-vdW-DF2": 0.27, "r²SCAN+rVV10": 0.25, "optB88-vdW": 0.21, "RPBE": 0.95, "range": "0.74 eV, 176% of their mean size (0.06 eV without RPBE)"}}, "top_above_the_free_molecule_eV": {"covered": {"rev-vdW-DF2": -0.33, "r²SCAN+rVV10": -0.43, "optB88-vdW": -0.6, "RPBE": 1.44, "range": "2.04 eV, 291% of their mean size (0.27 eV without RPBE)", "signs": "differ, but only by RPBE's"}}, "rates": {"about": "By transition-state theory, at kT/h over the highest in free energy of the top and the two sides, with no tunnelling, diffusion or count of equivalent paths. Where two fragments meet, a constant is per site, and is to be multiplied by both coverages. The adsorbate's atoms vibrate harmonically on a rigid slab, with imaginary modes and those under 50 cm⁻¹ raised to that, which understates the entropy of what is loosely bound. They leave out the layer's own vibrations and the entropy of its arrangements. The products apart have no energy here, so no rise to them is counted.", "°C": [200, 300, 400], "forward": {"rev-vdW-DF2_zero_point_change_to_the_top_eV": -0.05, "rev-vdW-DF2_prefactor_over_the_top_at_300_°C_per_s": "1.8e+11", "log10_rate_constant_per_s": {"rev-vdW-DF2": [9.0, 9.4, 9.7], "r²SCAN+rVV10": [9.2, 9.6, 9.8], "optB88-vdW": [9.6, 9.9, 10.1], "RPBE": [1.7, 3.4, 4.5], "range": [7.9, 6.5, 5.6], "range_without_RPBE": [0.6, 0.5, 0.4]}}, "from_the_gas": {"about": "Of an ideal gas that is trapped at every collision, and then either leaves or takes this step, on 15 sites a nm². It assumes a free way to where the path begins, which may be a ready hole in the layer, so the real chance may be orders of magnitude lower.", "collisions_per_site_and_s_at_10_Pa": [6100.0, 5600.0, 5100.0], "log10_chance_per_collision_if_the_way_in_is_free": {"rev-vdW-DF2": [-2.1, -2.6, -3.0], "r²SCAN+rVV10": [-1.0, -1.7, -2.2], "optB88-vdW": [-0.1, -0.4, -0.9], "RPBE": [-20.9, -18.2, -16.2], "range": [20.8, 17.8, 15.3], "range_without_RPBE": [2.0, 2.2, 2.1]}}}, "in_rev-vdW-DF2": {"apart": {"Co(CO)3(NO)*": "it lies clear of the slab"}, "along_the_path": {"before": {"eV_against_the_top_on_the_structures_mesh": -0.17, "parting_Co1–N8_Å": 1.8, "bonded": "N to 1 Si; O to 1 Si"}, "top": {"eV_against_the_top_on_the_structures_mesh": 0.0, "parting_Co1–N8_Å": 1.83, "bonded": "Co to 1 Si; N to 1 Si; O to 1 Si"}, "after": {"eV_against_the_top_on_the_structures_mesh": -0.63, "parting_Co1–N8_Å": 1.98, "bonded": "Co to 1 Si; N to 1 Co and 1 Si; O to 1 Si"}}, "at_the_top": {"bonds_to_the_slab_Å": {"Co1–Si(s)": [2.81], "N8–Si(s)": [1.77], "O9–Si(s)": [1.79]}, "own_bonds_Å": {"Co1–C2": 1.78, "C2–O3": 1.16, "Co1–C4": 1.78, "C4–O5": 1.16, "Co1–C6": 1.77, "C6–O7": 1.16, "Co1–N8": 1.83, "N8–O9": 1.37}, "bader_charge_e": -1.73, "bader_charges_e": {"Co1": 0.7, "C2": 0.85, "O3": -1.15, "C4": 0.86, "O5": -1.15, "C6": 0.95, "O7": -1.12, "N8": -0.8, "O9": -0.86}, "work_function_eV": {"the_layer_alone": 3.5, "with_it": 4.42}, "wavenumbers_cm-1": "74i 24 34 49 60 70 95 97 114 166 225 297 306 377 405 422 472 484 496 497 516 521 696 947 1916 1933 1997", "to_the_nearest_spectators_Å": ["O5–H(l) 2.42", "O9–N(l) 2.69", "O5–H(l) 2.85"]}}, "notes": ["The clean face's top is no saddle.", "In RPBE the reactant lies above the free molecule at this structure, so barriers and rates from that state mean little there."], "doubts": ["The barrier to getting through the layer from the gas has no estimate here, and may be what limits this step."], "run_times": ["a search for a fragment's layers with the learned potential PET-MAD (189 atoms): 5,840 s on 16 vCPUs (AMD EPYC).", "anneals by molecular dynamics, and relaxations with a learned potential, and not DFT (135 atoms): 109 s on one shared H100.", "relaxations with a learned potential, and not DFT (135 atoms): 1 s on one shared H100.", "rev-vdW-DF2 relaxation of a slab in our DFT code, 5 runs (135 atoms): 63 to 108 s each on 16 vCPUs (AMD EPYC).", "rev-vdW-DF2 single point on a slab in our DFT code, with a search for lower electronic states, 3 runs (135 to 144 atoms): 88 to 568 s each on 16 vCPUs (AMD EPYC, Intel Xeon).", "a search for a fragment's poses with the learned potential PET-MAD (117 atoms): 1,436 s on 16 vCPUs (AMD EPYC).", "a search for a step's saddles with the learned potential PET-MAD, 3 runs (117 to 144 atoms): 3,285 to 7,549 s each on 16 vCPUs (AMD EPYC, Intel Xeon).", "a search for a fragment's poses among spectators with the learned potential PET-MAD (144 atoms): 981 s on 16 vCPUs (Intel Xeon).", "rev-vdW-DF2 search for a saddle and its ends in our DFT code, with the learned potential PET-MAD choosing the steps, 2 runs (144 atoms): 1,482 to 2,273 s each on 16 vCPUs (AMD EPYC, Intel Xeon).", "r²SCAN+rVV10 single point on a slab in our DFT code, with a search for lower electronic states, 2 runs (135 to 144 atoms): 334 to 728 s each on 16 vCPUs (AMD EPYC, Intel Xeon).", "optB88-vdW single point on a slab in our DFT code, with a search for lower electronic states, 2 runs (135 to 144 atoms): 55 to 146 s each on 16 vCPUs (AMD EPYC, Intel Xeon).", "RPBE single point on a slab in our DFT code, with a search for lower electronic states, 2 runs (135 to 144 atoms): 52 to 62 s each on 16 vCPUs (AMD EPYC).", "rev-vdW-DF2 force constants of an adsorbate by finite differences in our DFT code, 2 runs (144 atoms): 529 to 998 s each on 16 vCPUs (AMD EPYC, Intel Xeon)."]}